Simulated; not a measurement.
{"formula": "CoPd2Pt5", "space_group": "I4/mmm", "property": "magnetic moments under pressure", "method": {"name": "r²SCAN, from cells of slightly less and more volume with the shape and atoms relaxed, at 0 K", "program": "dft", "known_error": "In our tests of r²SCAN on three strongly magnetic metals, the net moment's fall with pressure was within 12% of the measured one in two of them, but three times too small in YFe₂, and in 29 crystals whose d ln m/d ln V was 1 or more, another meta-GGA found no magnetic order in half, and typically differed by a factor of two in the rest."}, "notes": ["The values leave out spin–orbit coupling.", "The remaining notes are on the crystal's structure and ground state.", "A non-collinear magnetic order, of which none was calculated, may be lower.", "r²SCAN can give a metal moments that are too large, or that the real one lacks, and can choose the wrong order."], "structure": {"cell": {"a": 3.887, "c": 15.661}, "sites": [["Co", "2a", 0, 0, 0], ["Pd", "4e", 0, 0, 0.2529], ["Pt", "2b", 0, 0, 0.5], ["Pt", "8g", 0, 0.5, 0.1211]], "relaxed_in": "r²SCAN", "starting_structure": "a guess, made by putting other elements into another crystal's structure, and relaxing or resizing it with learned potentials"}, "values": {"log_moment_slope_with_log_volume": 0.34, "hydrostatic_bulk_modulus_GPa": 232}, "ground_state": {"method": "r²SCAN", "program": "dft", "energy_above_hull_meV_per_atom": 0, "magnetic_order": "antiferromagnetic"}, "notes_on_the_results": {"notes": ["With 2% less and more volume (steps of 0.02 in ln V), and the shape and atoms relaxed, in the same magnetic order, the pressure changes by +4.90 and −4.39 GPa, which is a bulk modulus of 232 GPa. Each 1% of volume changes a by 0.32% and c by 0.37%.", "The integral of the spin density's size, which is 0.35 μB per atom, changes by −0.69% when squeezed and by +0.65% when stretched, so d ln m/d ln V is 0.34."]}, "run_times": {"this_property": ["r²SCAN relaxation in a fixed cell, 7 runs (16 atoms, 450 k-points, spin-polarised): from 61 s (2 steps) to 3.6 min (3 steps) on 16 vCPUs, summing to 13 min."]}}